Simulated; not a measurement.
{"film": "amorphous In–Zn oxide (In:Zn = 1:3)", "defect": "one H in an oxygen vacancy", "method": "Plane-wave PAW DFT in VASP 6.6.1, with the potentials In_d, Ga_d_GW, Zn, O and H, at 450 eV, in a periodic amorphous cell of about 72 metal atoms, made self-consistent at the one k-point (¼, ¼, ¼). Each run begins with a rough one in PBEsol, which in a charged cell gives a BRMIX warning, as it starts from neutral atoms. Every run is a single point at a structure that r²SCAN relaxed in our DFT code, in a cell that a learned potential had quenched. A defect's structure is a minimum from a search about one site. It needn't be the lowest there, nor its charge the stable one. The cell has one defect for about 100 O, and a uniform background cancels any charge. Its O are matched to the perfect film's by the least movement, which also names any vacant site, and a distance from the defect is from the nearest of that site and its H. r²SCAN and LAK are meta-GGAs, and HSE06 is a screened hybrid. A quadrupole coupling, as NMR sees it, is C_Q = eQV_zz/h, where V_zz is the largest principal value in size of the electric field gradient at the nucleus, with the atoms at rest and no spin. η is that tensor's asymmetry, from 0 to 1, and near 1 the sign of C_Q means little. Q is 2.85783 for ²H, −25.58 for ¹⁷O, 772 for ¹¹⁵In, 107 for ⁷¹Ga and 122 for ⁶⁷Zn, in mb (Pyykkö, Mol. Phys. 116, 1328, 2018), the last good to 8%. The cores are frozen, so their polarisation is left out. The atoms described are any H, any hydroxyl's O, the nearest metal to any H on metal and, where electrons are trapped, the nearby metal or pair of metals whose spheres gain most s electrons in r²SCAN. Beside an H, those must also match the metals that hold the electrons in our DFT code. If that leaves no O or no metal, the most changed one is added, which is that within 4 Å whose 1s level the defect moves most, up or down. In, Ga and Zn count as bonded to O within 2.65, 2.35 and 2.5 Å, and to H within 2.45, 2.2 and 2.25, and H to O within 1.3.", "film's_making": "The film is modelled by 7 cubic, periodic and stoichiometric cells of 153 atoms, with no surface and no hydrogen of their own. A learned potential cooled each from a melt, at 30 K/ps from 1,900 to 700 K, at no pressure. Most compositions were cooled more slowly, but those like this one then tend to crystallise. 3 more of this film's cells were dropped for beginning to crystallise. r²SCAN relaxed the cells to zero pressure, though a cube keeps a shear stress of about 1 GPa, and aged them: it put a vacancy (neutral, and +2) or a proton at each O, or a hydride beside each metal atom, relaxed, undid that and relaxed again, and kept any form that was over 0.04 eV lower with no O–O or metal–metal bond. A wider search can still find lower ones. A sputtered or ALD film isn't made so, and its structure may differ.", "known_errors": "Against PySCF's r²SCAN with all electrons in 11 small molecules, the gradients at In, Ga and Zn were on average 10 to 12% too small with the usual potentials, and 2 to 4% with semicore ones, which free the next s and p shells. With either they were about 4% too small at O, and 3% too large at H. In four cells of amorphous InGaZnO₄, semicore potentials raised In's by 10%, Ga's by 9% and Zn's by 4%. No value here is corrected for that. In five defects' cells with the usual potentials, a cutoff of 600 eV or four k-points moved an element's in r²SCAN by under 1% on average. No larger cell was tried, and no second code has repeated a film.", "lab_check": "Against seven measured couplings of Zn, Ga and O in crystalline oxides and hydroxides, r²SCAN's median miss was 20%, which misses our bar of 15%, LAK's 20% and HSE06's 18%. r²SCAN's were 20 to 26% too small at three Ga, 43% at the one Zn, and up to 17% too large at three O. With semicore potentials, which we tried afterwards, its median miss was 18%. We found none at In or H, or in a film.", "series": "Quadrupole couplings: single H atoms in oxygen vacancies in amorphous In–Zn oxide (In:Zn = 1:3)", "cell": {"name": "cell 2, site 113", "atoms_with_no_defect": "In18 Zn54 O81", "side_Å": 12.27, "film's_density_g/cm³": 6.03}, "charge": "+1", "hydrogen_is": "H on metal", "metals_about_the_vacant_site_in_the_perfect_film": "In2Zn2", "atoms_within_4_Å_of_the_defect_or_described_below,_by_their_numbers_in_this_cell,_xyz_in_Å": "the vacant site: -0.12 0.35 -0.38; H 152: 0.00 0.00 0.00; Zn 47: 0.50 -1.16 -1.12; In 11: -0.99 0.17 1.58; In 12: 1.19 2.37 -0.07; O 100: 0.10 -0.21 -2.78; O 151: -0.49 2.30 1.26; Zn 29: -1.74 0.25 -2.41; O 105: -2.62 1.16 -0.86; O 73: 2.48 0.90 0.93; O 124: -2.31 -1.39 1.01; O 118: 2.45 -0.80 -1.37; Zn 27: 2.70 -1.12 0.70; Zn 51: -1.76 2.88 -0.28; O 123: -0.15 -2.93 -0.70; O 85: 0.52 0.29 3.03; O 72: -0.22 3.35 -1.41; O 81: 1.58 -2.49 1.37; O 122: 2.45 2.12 -1.78; O 96: -2.42 -1.53 -2.14; Zn 70: -1.38 -3.04 0.91; Zn 49: -3.61 -0.68 -0.35; In 2: 2.00 0.70 -3.36; Zn 35: 3.55 0.83 -0.75; O 77: -2.63 0.61 2.80", "nuclei": [{"nucleus": "²H of atom 152", "is": "an H on metal", "neighbours_(and_how_many_O_each_metal_has)": "Zn at 1.69 Å (3 O), In at 1.87 Å (4 O); nearest O at 2.66 and 2.79 Å", "C_Q_MHz": {"r²SCAN": 0.068, "LAK": 0.07, "HSE06": 0.071}, "η": {"r²SCAN": 0.28, "LAK": 0.28, "HSE06": 0.28}}, {"nucleus": "¹⁷O of atom 151", "is": "the most changed O within 4 Å", "neighbours_(and_how_many_O_each_metal_has)": "Zn at 2.08 Å (4 O), Zn at 2.14 Å (4 O), In at 2.14 Å (5 O), Zn at 2.18 Å (5 O), In at 2.21 Å (4 O)", "from_the_defect_Å": 2.56, "in_the_perfect_film": "Zn at 2.06 Å (5 O), Zn at 2.08 Å (4 O), Zn at 2.08 Å (4 O), In at 2.20 Å (6 O), In at 2.23 Å (5 O)", "moved_from_there_Å": 0.15, "in_the_perfect_film_in_r²SCAN": {"C_Q_MHz": -1.51, "η": 0.76}, "C_Q_MHz": {"r²SCAN": 1.16, "LAK": 1.15, "HSE06": 1.16}, "η": {"r²SCAN": 0.62, "LAK": 0.55, "HSE06": 0.78}}, {"nucleus": "⁶⁷Zn of atom 47", "is": "the nearest metal to an H on metal", "neighbours": "O at 1.93, 1.95 and 2.00 Å; H at 1.69 Å; nearest metal Zn at 2.85 Å", "from_the_defect_Å": 1.69, "in_the_perfect_film": "O at 1.93, 1.94, 1.99 and 2.05 Å; nearest metal Zn at 2.70 Å", "moved_from_there_Å": 0.16, "in_the_perfect_film_in_r²SCAN": {"C_Q_MHz": 18.4, "η": 0.76}, "C_Q_MHz": {"r²SCAN": -17.4, "LAK": -17.6, "HSE06": -18.1}, "η": {"r²SCAN": 0.22, "LAK": 0.18, "HSE06": 0.21}}], "other_atoms_within_4_Å": {"columns": "the atom (and its neighbours), its distance from the defect in Å, C_Q in MHz in the perfect film in r²SCAN, the same here in r²SCAN, LAK and HSE06, and η here in r²SCAN", "rows": ["In 11 (4 O and 1 H, was 5 O) 1.87 262 288 286 302 0.23", "In 12 (5 O, was 6 O) 2.43 -114 -119 -118 -125 0.85", "O 100 (InZn3, was InZn4) 2.48 0.67 -1.17 1.08 -1.30 0.90", "Zn 29 (4 O, was 5 O) 2.60 -14.3 23.0 23.4 23.4 0.12", "O 105 (Zn4) 2.67 -3.55 -2.66 -2.57 -2.76 0.19", "O 73 (InZn3, was InZn4) 2.80 3.36 3.68 3.52 -3.81 0.98", "O 124 (In2Zn2) 2.88 2.54 2.48 2.41 2.51 0.55", "O 118 (InZn4) 2.92 2.25 2.29 2.18 2.34 0.48", "Zn 27 (4 O) 3.00 28.6 23.1 23.5 23.5 0.71", "Zn 51 (4 O) 3.01 13.7 -14.3 -14.7 -15.1 0.91", "O 123 (In2Zn2) 3.01 -1.58 1.48 -1.41 1.59 0.93", "O 85 (InZn3) 3.08 3.33 2.50 2.32 2.64 0.76", "O 72 (In2Zn2) 3.18 2.55 -3.05 -2.85 -3.28 0.91", "O 81 (InZn2) 3.25 3.51 3.40 3.21 3.54 0.42", "O 122 (In3Zn) 3.42 -1.40 1.84 1.69 2.01 0.54", "O 96 (In2Zn2, was In2Zn) 3.46 4.49 -3.02 -2.89 3.16 0.99", "Zn 70 (4 O) 3.46 18.1 18.4 18.8 18.9 0.58", "Zn 49 (5 O, was 4 O) 3.64 -18.5 -18.4 -18.8 -19.0 0.36", "In 2 (6 O) 3.68 135 113 112 118 0.49", "Zn 35 (4 O) 3.72 -26.3 -25.7 -25.9 -27.0 0.55", "O 77 (In3Zn) 3.89 1.61 1.78 1.69 -1.87 0.98"]}, "run_times": ["r²SCAN ground state, with core levels and field gradients, in VASP, 2 runs (153 atoms): 330 to 461 s each on 16 vCPUs (Intel Xeon).", "LAK ground state, with core levels and field gradients, in VASP (153 atoms): 764 s on 16 vCPUs (AMD EPYC).", "HSE06 ground state, with core levels and field gradients, in VASP (153 atoms): 1,516 s on 16 vCPUs (Intel Xeon)."]}